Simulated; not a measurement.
{"title": "Diffusion of B through RuO₂, as an interstitial", "series": ["B in conducting borides, oxides and phosphides, between the sites", "Light impurities in RuO₂, between the sites"], "method": "Plane-wave PAW DFT in VASP 6.6.1, in a neutral periodic cell of the ideal crystal, of fixed size, with no spin–orbit coupling. The supercells have no spin, though PBEsol tested the guest's main structures for a moment. The learned potentials PET-MAD-S 1.6 and PET-OMat-S 1.0 proposed structures and shaped the optimiser's steps, and give none of the values. r²SCAN relaxed them with quicker settings: a coarse 2×2×2 k-mesh, a smearing of 0.2 eV, a cutoff of 400 eV, and softer PAW datasets, some with fewer semicore shells. Those also gave the guest's force constants, by central differences with the host held still. Its final energies are single points at 500 eV, with the recommended or harder datasets, on a 5×5×5 mesh in the coarse mesh's density (Harris's energy), extrapolated from a smearing of 0.1 eV to none. For those each structure was given any symmetry that it had within 0.1 Å, and stretched to those datasets' lattice, which was relaxed at 800 eV. r²SCAN+rVV10, PBEsol and RPBE gave single points at those structures on the coarse mesh, stretched to each one's own lattice (for r²SCAN+rVV10 only to first order, by the pressure), and take r²SCAN's correction for the mesh and its force constants. Each relaxed its own gases and elements.", "search": "Between them the potentials found 24 forms and tried 121 paths. r²SCAN's runs on those that could matter numbered 35 for single points, 1 for relaxations and 3 for searches for saddles. Each new saddle that converged was followed down to its ends. Twenty random cases were searched again, harder and from another seed but with the same potentials. They gave no path that was over 0.02 eV (1%) lower. The guest may push out a host atom that stays near, but the crystal has no other defect. In a real film, grain boundaries are often much faster than the lattice.", "definitions": "A migration barrier is the highest saddle of the lowest path found on which the guest can travel without end in those directions, over its lowest form. Directions are on the conventional cell's three axes. The diffusivity is a lone interstitial's, from harmonic transition-state theory for each hop found, summed over the crystal's network of them. It counts only the guest's own vibrations, and leaves out the host's, tunnelling, recrossing, expansion, melting and changes of phase. The theory fails where a barrier is under a few kT, and an error of 0.1 eV is 0.75 decades at 400 °C. The activation energy and D₀ are those of the tangent to ln D against 1/kT. The permeability is the interstitials' steady flux times a film's thickness, with 1 bar of each named gas on one side and no guest on the other. It assumes a dilute solution, surfaces in equilibrium with the gases, and that no compound of the guest forms, so under a reactive gas it's only a coefficient, to be scaled down to the guest's real activity. A relaxation volume is the defect's swelling of the crystal at a fixed shape: the rise in the cell's pressure times its volume, over the bulk modulus for an even scaling of the perfect crystal. A free crystal's can differ much where the crystal is anisotropic or its atoms shift under pressure, and a small one even in sign. The strain energy is roughly what the even swelling would release, and hasn't been taken off.", "known_errors": "The main method was set against measurements of B, C, N or O in compounds: 1 of its activation energies was off by 8% (0.17 eV too high). That had too few cases for a verdict. Any other quantity here is unchecked. In tests, a still finer mesh moved barriers by up to 0.04 eV (3%) in eight cases, harder datasets at 600 eV by up to 0.01 eV (1%) in six, and a self-consistent density by as much in five. The fine mesh's own correction can be 0.2 eV (about 10%), so the path that the coarse one chose may not be quite the lowest. The cell's size wasn't tested. Relaxation volumes come from the coarse mesh, and were up to 12% off for five interstitials, and probably about 20% for copper's vacancy, though one doubtful test gave 50%. A hop that seemed to lie well under the highest had only one single point, which can miss its top.", "doubts": ["In tests with spin in another program, r²SCAN gave this crystal moments, alone or around a vacancy, which are probably an error of that functional. These runs leave them out."], "host": {"name": "RuO₂", "structure": "rutile", "space_group": "P4_2/mnm (136)", "r²SCAN lattice constants, Å": [4.482, 4.482, 3.11], "r²SCAN bulk modulus, under a uniform stretch with no relaxation, GPa": 290, "supercell": "144 sites, about 13 Å or more from their images", "formation energy, eV per atom": {"r²SCAN": -1.17, "r²SCAN+rVV10": -1.22, "PBEsol": -1.11, "RPBE": -0.84}, "r²SCAN mean Bader charges, e": {"Ru": 1.82, "O": -0.91}}, "traps": "In r²SCAN, the O vacancy binds this guest by 0.12 eV. In r²SCAN, the Ru vacancy binds this guest by 2.86 eV. Such traps lower the effective diffusivity, but not the steady permeation by interstitials.", "values": {"migration barrier along [0 0 1], eV": {"static": {"r²SCAN": 1.37, "r²SCAN+rVV10": 1.37, "PBEsol": 1.33, "RPBE": 1.21}, "with zero-point energies": {"r²SCAN": 1.32, "r²SCAN+rVV10": 1.33, "PBEsol": 1.29, "RPBE": 1.17}}, "migration barrier in all three dimensions, eV": {"static": {"r²SCAN": 2.54, "r²SCAN+rVV10": 2.5, "PBEsol": 2.31, "RPBE": 2.35}, "with zero-point energies": {"r²SCAN": 2.49, "r²SCAN+rVV10": 2.45, "PBEsol": 2.26, "RPBE": 2.3}}, "agreement": "r²SCAN, r²SCAN+rVV10, PBEsol and RPBE put the lowest static barrier from 1.21 to 1.37 eV, a spread of 12% of r²SCAN's value.", "diffusivity in the fastest direction": {"direction, in r²SCAN at 400 °C": "along [0 0 1]", "log₁₀ D, with D in m²/s": {"100 °C": {"r²SCAN": -24.3, "r²SCAN+rVV10": -24.4, "PBEsol": -23.9, "RPBE": -22.3}, "400 °C": {"r²SCAN": -16.2, "r²SCAN+rVV10": -16.2, "PBEsol": -15.9, "RPBE": -15.1}, "800 °C": {"r²SCAN": -12.4, "r²SCAN+rVV10": -12.4, "PBEsol": -12.2, "RPBE": -11.7}}, "activation energy at 400 °C, eV": {"r²SCAN": 1.36, "r²SCAN+rVV10": 1.36, "PBEsol": 1.32, "RPBE": 1.21}, "log₁₀ D₀ at 400 °C, with D₀ in m²/s": {"r²SCAN": -6.0, "r²SCAN+rVV10": -6.0, "PBEsol": -6.0, "RPBE": -6.0}}, "diffusivity in the slowest direction": {"direction, in r²SCAN at 400 °C": "within the (0 0 1) plane", "log₁₀ D, with D in m²/s": {"100 °C": {"r²SCAN": -40.1, "r²SCAN+rVV10": -39.5, "PBEsol": -37.0, "RPBE": -37.5}, "400 °C": {"r²SCAN": -24.9, "r²SCAN+rVV10": -24.6, "PBEsol": -23.2, "RPBE": -23.5}, "800 °C": {"r²SCAN": -17.8, "r²SCAN+rVV10": -17.6, "PBEsol": -16.8, "RPBE": -16.9}}, "activation energy at 400 °C, eV": {"r²SCAN": 2.53, "r²SCAN+rVV10": 2.49, "PBEsol": 2.3, "RPBE": 2.34}, "log₁₀ D₀ at 400 °C, with D₀ in m²/s": {"r²SCAN": -6.0, "r²SCAN+rVV10": -6.0, "PBEsol": -6.0, "RPBE": -6.0}}, "log₁₀ of the permeability in the fastest direction, in atoms m⁻¹ s⁻¹": {"under B₂H₆ and H₂": {"100 °C": {"r²SCAN": 37.9, "r²SCAN+rVV10": 38.3, "PBEsol": 32.0, "RPBE": 34.3}, "400 °C": {"r²SCAN": 33.3, "r²SCAN+rVV10": 33.5, "PBEsol": 30.0, "RPBE": 31.3}, "800 °C": {"r²SCAN": 31.3, "r²SCAN+rVV10": 31.4, "PBEsol": 29.2, "RPBE": 30.0}}}}, "the lowest form, in r²SCAN": {"form": "The guest lies 1.8 Å from the nearest site, which is one of O.", "guest's nearest atoms' distances, Å": {"O": [1.49, 1.49, 1.49, 1.49]}, "guest's Bader charge, e": 2.4, "guest's Bader volume, Å³": 1.2, "quanta of the guest's vibrations, meV": [92, 103, 103], "relaxation volume, Å³": 8.1, "strain energy of the fixed cell, eV": 0.04, "atoms around the guest (x y z from it, Å)": "O 1.10 0.68 -0.73; O -1.10 -0.68 -0.73; O -0.68 1.10 0.73; O 0.68 -1.10 0.73; Ru -0.03 2.40 -0.83; Ru 0.03 -2.40 -0.83; Ru -2.40 -0.03 0.83; Ru 2.40 0.03 0.83; O 0.90 -1.47 -2.37; O -0.90 1.47 -2.37; O 1.47 0.90 2.37; O -1.47 -0.90 2.37; Ru 2.22 -0.06 -2.35; Ru -2.22 0.06 -2.35; Ru 0.06 2.22 2.35; Ru -0.06 -2.22 2.35; O -3.12 0.88 -0.77; O 3.12 -0.88 -0.77; O 0.88 3.12 0.77; O -0.88 -3.12 0.77"}, "the highest saddle for travel along [0 0 1], in r²SCAN": {"on a hop in which": "the guest moves 1.03 Å", "form": "The guest lies 1.72 Å from the nearest site, which is one of O.", "guest's nearest atoms' distances, Å": {"O": [1.44, 1.44, 1.51, 1.71]}, "guest's Bader charge, e": 2.36, "guest's Bader volume, Å³": 1.3, "quanta of the guest's vibrations across the path, meV": [93, 123], "relaxation volume, Å³": 8.8, "strain energy of the fixed cell, eV": 0.05, "atoms around the guest (x y z from it, Å)": "O -0.22 1.42 -0.08; O 1.18 -0.81 -0.08; O -0.72 -0.46 1.25; O -0.78 -0.48 -1.45; Ru -2.12 0.36 -0.10; Ru 0.52 -2.05 1.51; Ru 0.49 -2.02 -1.68; O 1.94 1.22 1.48; O 1.94 1.22 -1.66; Ru 2.86 0.38 -0.09; O -0.35 -2.87 -0.08; Ru 0.54 2.56 1.51; Ru 0.54 2.54 -1.68; O -2.75 1.22 1.50; O -3.26 -1.10 -0.09; O -2.75 1.22 -1.69; O -0.37 1.68 3.03; O 1.36 -1.09 3.03"}, "the highest saddle for travel in all three dimensions, in r²SCAN": {"on a hop in which": "the guest moves 1.16 Å", "form": "The guest lies 0.77 Å from the nearest site, which is one of Ru. Site with no atom of its own within 0.7 Å: Ru (0.8 Å from the guest). An atom of Ru (2.3 Å from the guest) lies off the sites, or shares one.", "guest's nearest atoms' distances, Å": {"O": [1.44, 1.44, 1.65, 1.65]}, "guest's Bader charge, e": 2.34, "guest's Bader volume, Å³": 1.5, "quanta of the guest's vibrations across the path, meV": [89, 110], "relaxation volume, Å³": 6.4, "strain energy of the fixed cell, eV": 0.02, "atoms around the guest (x y z from it, Å)": "O -0.37 0.37 -1.34; O -0.37 0.37 1.34; O 1.59 0.44 0.00; O -0.44 -1.59 0.00; Ru 1.62 -1.62 0.00; O -0.90 2.66 0.00; O -2.66 0.90 0.00; O 1.52 -1.52 -1.88; O 1.52 -1.52 1.88; Ru -1.76 1.76 -1.55; Ru -1.76 1.76 1.55; Ru 0.54 -0.54 -3.12; Ru 0.54 -0.54 3.12"}, "path": {"about": "These hops can be repeated without end, with any steps between forms that differ by under 0.35 Å, which are taken to have no barrier and aren't listed. Energies here are r²SCAN's with the quicker settings, which can be 0.1 eV or more off, over form A, which is the lowest. A form with no energy wasn't fully relaxed in DFT, and its shape may be a learned potential's.", "forms": {"A": {"energy, eV": 0.0, "form": "The guest lies 1.8 Å from the nearest site, which is one of O.", "guest's nearest atoms' distances, Å": {"O": [1.49, 1.49, 1.49, 1.49]}}, "B": {"energy, eV": null, "form": "The guest lies 1.62 Å from the nearest site, which is one of O.", "guest's nearest atoms' distances, Å": {"O": [1.4, 1.4, 1.41]}}}, "hops": [{"from": "A", "to": "B", "top, eV": null, "note": "No saddle was shown to join these forms. The path is a learned potential's or a straight one, which DFT checked only by single points."}, {"from": "B", "to": "B", "in which": "the guest moves 1.03 Å", "top, eV": 1.38}, {"from": "B", "to": "A", "top, eV": null, "note": "No saddle was shown to join these forms. The path is a learned potential's or a straight one, which DFT checked only by single points."}]}, "run_times": ["a perfect crystal, relaxed in r²SCAN in VASP, 4 runs (2 to 12 atoms): 171 to 613 s each on 32 vCPUs (AMD EPYC, Intel Xeon).", "a perfect crystal, relaxed in PBEsol in VASP, 3 runs (2 to 12 atoms): 61 to 317 s each on 32 vCPUs (AMD EPYC, Intel Xeon).", "a perfect crystal, relaxed in RPBE in VASP, 3 runs (2 to 12 atoms): 104 to 444 s each on 32 vCPUs (AMD EPYC).", "a perfect crystal, relaxed in r²SCAN+rVV10 in VASP, 3 runs (2 to 12 atoms): 169 to 562 s each on 32 vCPUs (AMD EPYC, Intel Xeon).", "a reference gas, relaxed in r²SCAN in VASP, with its vibrations, 3 runs (2 to 8 atoms): 197 to 926 s each on 16 vCPUs (AMD EPYC).", "a reference gas, relaxed in PBEsol in VASP, with its vibrations, 3 runs (2 to 8 atoms): 195 to 347 s each on 16 vCPUs (AMD EPYC).", "a reference gas, relaxed in RPBE in VASP, with its vibrations, 3 runs (2 to 8 atoms): 90 to 338 s each on 16 vCPUs (AMD EPYC).", "a reference gas, relaxed in r²SCAN+rVV10 in VASP, with its vibrations, 3 runs (2 to 8 atoms): 550 to 2,376 s each on 16 vCPUs (AMD EPYC).", "single points in r²SCAN and r²SCAN+rVV10 in VASP, with Bader charges by critic2, and r²SCAN's levels on the fine mesh, 4 runs (144 to 145 atoms): 7,516 to 25,456 s each on 32 vCPUs (AMD EPYC, Intel Xeon).", "a PBEsol single point in VASP, on the coarse mesh, 4 runs (144 to 145 atoms): 1,091 to 1,897 s each on 16 vCPUs (AMD EPYC, Intel Xeon).", "a RPBE single point in VASP, on the coarse mesh, 4 runs (144 to 145 atoms): 1,338 to 2,507 s each on 16 vCPUs (AMD EPYC).", "a search for forms and paths with the learned potential PET-MAD-S 1.6, which only proposes structures (145 atoms): 2,360 s on 8 vCPUs (Intel Xeon).", "a search for forms and paths with the learned potential PET-OMat-S 1.0, which only proposes structures (145 atoms): 2,088 s on 8 vCPUs (AMD EPYC).", "the choice of the next runs, with any further paths from the learned potential PET-MAD-S 1.6, 6 runs: 2 to 4 s each on 4 vCPUs (AMD EPYC, Intel Xeon).", "a r²SCAN single point in VASP, to screen a proposed structure, 35 runs (145 atoms): 870 to 4,240 s each on 16 vCPUs (AMD EPYC, Intel Xeon).", "a r²SCAN relaxation in VASP, with the guest's force constants (145 atoms): 3,450 s on 32 vCPUs (Intel Xeon).", "a r²SCAN search for a saddle in VASP, with the guest's force constants and a descent to its ends, 3 runs (145 atoms): 3,150 to 8,587 s each on 32 vCPUs (AMD EPYC).", "PBEsol single points in VASP, with and without spin, 2 runs (145 atoms): 1,852 to 2,055 s each on 16 vCPUs (AMD EPYC)."]}